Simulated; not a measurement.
{"molecule": "RuF5", "what": "The cross section and rate for the ionisation of ruthenium pentafluoride by electrons, with its polarisability, in the gas", "formula": "F5Ru", "about": "Each species is calculated as one molecule in vacuum, in its lowest form found. Molecules are chosen to fill series, and some have never been made.", "series": ["The ions of MF5, in the gas", "The ions of RuFₙ, in the gas"], "method": {"structure": "The lowest form found of the neutral, a quartet, from starts that the learned potential OrbMol-v2 proposed. It was relaxed in ωB97X-D3(BJ), in PySCF.", "cross_section": "The binary-encounter-Bethe (BEB) model of Kim and Rudd (Phys. Rev. A 50, 3954), a formula with no fitted constant, on the binding and kinetic energies of Hartree–Fock orbitals from PySCF 2.15.1. Those are in def2-TZVP. The level with the largest share (92%) of the orbital that ωB97X-D3(BJ)'s ion lacks is moved to ωB97M-V's vertical ionisation energy, as is any that lies above that, and the others keep Hartree–Fock's energies, which are often too deep. The rates depend strongly on those levels, so they're rougher than the peak. It's the total over all the ions that a collision gives, but leaves out excitation followed by autoionisation. Orbitals of like energies are listed together. Atoms beyond Ne have that basis uncontracted, and SBKJC core potentials, after Huo and Kim (Chem. Phys. Lett. 319, 576). Ionisation from those cores is left out.", "on_G₀W₀'s_levels": "The same sum, on ωB97X-D3(BJ)'s orbitals in that basis, with their binding energies from PySCF's G₀W₀ (density-fitted, by analytic continuation), and with no level moved. Each estimates a band of the photoelectron spectrum, without spin–orbit coupling, though beyond about 20 eV a real band often breaks up into satellites. Levels that DFT puts deeper than 40 eV only keep DFT's energies, and are marked so. A level's make-up is Löwdin's, in the free atoms' orbitals. Each spin has levels of its own, which only roughly stand for the ion's multiplets.", "dipole_and_polarisability": "ωB97M-V without its VV10 term, in PySCF, with all electrons in x2c-TZVPPall and diffuse functions. The polarisability is the electronic part alone, from the dipole in small static fields."}, "checks_against_measurements": ["On 1 measured peak cross section of a transition metal's compound, BEB on Hartree–Fock's levels is off by 0.30 Å² (2.0%), but that is too few to judge. BEB on G₀W₀'s levels is off by 9.7%.", "The rates, and the cross sections away from the peak, aren't checked.", "On 23 measured first photoelectron bands of transition metals' compounds (mostly closed shells), G₀W₀ is off by a mean of 0.25 eV (2.6%) and at most 0.7 eV, which passes the limit of 5% that was set beforehand. Their deeper levels aren't checked.", "On 16 measured polarisabilities (of hydrides, halides, three metallocenes and OsO4), ωB97M-V is off by a mean of 0.31 Å³ (3.6%), which passes the limit of 6% that was set beforehand, as do its trends. It had no case like this one, so this counts as unchecked."], "doubts": ["Some of these results are doubtful; see the notes after them."], "vertical_ionisation_energy_eV": {"ωB97M-V": 13.12, "PBE0-D3(BJ)": 12.85, "r²SCAN-D4": 12.16, "B2GP-PLYP-D3(BJ)": 12.34, "CCSD(T)": 12.76}, "Hartree–Fock_orbitals_[binding_eV,kinetic_eV,electrons]": [[17.4, 91.1, 4], [17.5, 95.3, 1, "moved to the ionisation energy"], [17.9, 87.6, 4], [18.3, 84.8, 4], [18.9, 80.4, 3], [19.2, 86.8, 3], [19.9, 81.2, 1], [20.3, 85.5, 3], [20.5, 70.9, 1], [21.0, 77.6, 2], [22.0, 78.6, 2], [22.6, 81.2, 2], [24.6, 73.5, 3], [43.4, 107.0, 6], [44.5, 105.6, 3], [45.5, 108.6, 1], [66.2, 61.1, 3], [73.2, 61.4, 3], [94.5, 38.1, 1], [100.4, 38.0, 1], [717.0, 1013.5, 10]], "BEB_cross_section_Å²": {"15 eV": 0.0315, "20 eV": 0.391, "30 eV": 2.66, "50 eV": 5.55, "70 eV": 6.93, "100 eV": 7.75, "200 eV": 7.5, "500 eV": 5.16, "1000 eV": 3.34}, "its_peak": {"eV": 129, "Å²": 7.92}, "BEB_rate_coefficient_for_Maxwellian_electrons_m³_per_s": {"kT = 2 eV": {"value": 8.1e-18, "with_the_methods'_highest_and_lowest_ionisation_energies": [8.1e-18, 1.1e-17]}, "kT = 3 eV": {"value": 1.7e-16, "with_the_methods'_highest_and_lowest_ionisation_energies": [1.7e-16, 1.9e-16]}, "kT = 5 eV": {"value": 2.5e-15, "with_the_methods'_highest_and_lowest_ionisation_energies": [2.5e-15, 2.6e-15]}, "kT = 10 eV": {"value": 2.5e-14, "with_the_methods'_highest_and_lowest_ionisation_energies": [2.5e-14, 2.6e-14]}}, "on_G₀W₀'s_levels": {"G₀W₀_levels_[binding_eV,kinetic_eV,electrons,make-up]": [[13.4, 97.5, 3, "59% F 2p, 40% Ru 4d"], [14.5, 93.3, 1, "100% F 2p"], [15.0, 87.7, 3, "99% F 2p"], [15.3, 90.9, 3, "99% F 2p"], [15.7, 78.0, 1, "97% F 2p"], [15.7, 90.1, 3, "99% F 2p"], [16.1, 87.0, 4, "98% F 2p"], [16.7, 84.7, 3, "97% F 2p"], [17.2, 83.7, 2, "95% F 2p"], [17.8, 70.5, 3, "69% F 2p, 31% Ru 4d"], [18.9, 81.6, 2, "65% F 2p, 29% Ru 4d"], [19.3, 70.0, 3, "56% Ru 4d, 43% F 2p"], [19.4, 81.4, 2, "60% F 2p, 32% Ru 4d"], [36.7, 108.5, 6, "94% F 2s"], [37.6, 107.4, 4, "90% F 2s"], [59.1, 60.8, 3, "97% Ru 4p", "DFT's"], [61.6, 61.0, 3, "98% Ru 4p", "DFT's"], [82.8, 37.8, 1, "98% Ru 4s", "DFT's"], [85.0, 37.9, 1, "98% Ru 4s", "DFT's"], [675.1, 1012.9, 10, "100% F 1s", "DFT's"]], "BEB_cross_section_Å²": {"15 eV": 0.084, "20 eV": 1.43, "30 eV": 4.59, "50 eV": 8.0, "70 eV": 9.5, "100 eV": 10.3, "200 eV": 9.55, "500 eV": 6.39, "1000 eV": 4.09}, "its_peak": {"eV": 116, "Å²": 10.3}, "BEB_rate_coefficient_for_Maxwellian_electrons_m³_per_s": {"kT = 2 eV": 2.8e-17, "kT = 3 eV": 4.7e-16, "kT = 5 eV": 5.4e-15, "kT = 10 eV": 4.3e-14}, "agreement": "Its first level, at 13.33 eV, is 1% above ωB97M-V's vertical ionisation energy without its spin–orbit shift. Its peak is 31% above that on Hartree–Fock's levels, and its rate at kT = 3 eV is 183% above theirs."}, "in_ωB97M-V": {"dipole_moment_D": 0.6, "mean_polarisability_Å³": 6.86}, "atoms_in_ωB97X-D3(BJ)_Å": "Ru 0.000 0.000 0.000; F 1.701 0.483 -0.454; F -0.787 0.398 -1.544; F -1.478 -0.595 0.892; F -0.205 1.621 0.815; F 0.428 -1.734 -0.376", "notes_on_the_results": {"doubts": ["ωB97M-V is 0.36 eV from CCSD(T) for the vertical ionisation energy, so the main value is unsure.", "CCSD(T) is unsure, since its triples move it by 1.25 eV for the vertical ionisation energy."]}, "run_times": ["ωB97X-D3(BJ) relaxations of a neutral species, with its vibrations, and its single points in four functionals and with spin–orbit coupling, and its ions at that structure, its Hartree–Fock orbitals and its dipole in small fields, in PySCF (6 atoms): 1,379 s on 4 vCPUs (AMD EPYC).", "ωB97X-D3(BJ) single points of a neutral and its cation, with the neutral's Hartree–Fock orbitals and G0W0 levels, in PySCF (6 atoms): 89 s on 4 vCPUs (Intel Xeon)."]}